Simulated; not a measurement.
{"material": "P4/nmm ZrS(001) on P2₁3 CoSi(100)", "family": "joints between two conductors", "design": {"substrate": "CoSi", "film": "ZrS", "fit": 1}, "method": "One abrupt interface between two stoichiometric slabs in vacuum, at 0 K, with the film strained to the substrate. Indices are on the axes of each space group's standard setting. Each crystal was relaxed beforehand in r²SCAN+rVV10 in VASP. The learned potential PET-MAD ranked its faces and endings, and with D3 chose the arrangement, and but for magnetic metals and some other magnets set the film's thinning and inner displacements and each slab's far face, which DFT holds as they are. r²SCAN+rVV10 in our DFT code (PAW, 480 eV, dipole correction) relaxed up to 6 Å on each side of the interface, and the same atoms of each slab alone, for up to three pairs of endings. The values are those of the pair with the highest work of separation less the cost of its two cuts, which is the potential's less what the bare slabs gain in DFT.", "check_against_measurements": {"summary": "The works were compared with published values for 30 pairs. The 6 pairs of solid elements, whose values rest on estimated surface energies, were 0.27 J/m² off (root mean square), but the 24 of a metal on a carbide, nitride or boride, mostly measured as liquid drops and then raised by 28% (the median by which the solid metals' calculated surface energies exceed their liquids' measured surface tensions), were 1.3 J/m² too high on average, and their differences hardly beat predicting none (1.15 against 1.26 J/m²). The work functions of 41 faces, nearly all of elements, were 0.31 eV off, and 0.11 eV too low on average. Works between other compounds, and the distance, are unchecked. About a fifth of the library was added after this comparison: most of its magnets, ordered alloys and semimetals, every crystal of over 24 atoms, and those with Pr, Nd or a noble gas.", "properties": {"work of separation": {"bar": "missed, with an error in a change of 1.18 J/m², against a bar of 0.45 and 1.44 for predicting no change", "least_change_taken_as_resolved": "1.45 J/m²"}, "contact potential": {"bar": "missed, with an error in a change of 0.41 eV, against a bar of 0.30 and 0.82 for predicting no change", "least_change_taken_as_resolved": "0.45 eV"}}}, "warnings": ["Nothing tests how far the two crystals would react in time, or whether this interface could be grown. Other faces, endings or oxygen contents can give very different values."], "caution": "Some of these results are doubtful; see the notes after them.", "substrate": {"formula": "CoSi", "space_group": "P2_13", "lattice_lengths_A": [4.376, 4.376, 4.376], "face": "(100)", "cells_in_the_ending": 1, "outer_planes_before_relaxing": "CoSi, CoSi at 0.9 Å, CoSi at 2.2 Å", "on_the_relaxed_bare_face": "each element's outermost atom lies at a depth of 0.0 Å for Si and 0.0 Å for Co", "bare_work_function_eV": 4.6}, "film": {"formula": "ZrS", "space_group": "P4/nmm", "lattice_lengths_A": [3.592, 3.592, 5.526], "face": "(001)", "cells_in_the_ending": 1, "outer_planes_before_relaxing": "S, Zr at 0.6 Å, Zr at 2.7 Å", "on_the_relaxed_bare_face": "each element's outermost atom lies at a depth of 0.0 Å for S and 0.8 Å for Zr", "note": "The lattice lengths are the unstrained crystal's, and the bare levels the strained film's.", "bare_work_function_eV": 3.3}, "fit": "8 cells of ZrS(001) on 5 of CoSi(100), with [1-10] along [012], in 95.7 Å² and 216 atoms; the film is strained by −3.7% and −3.7% in the plane and +5.0% along its normal", "values": {"work_of_separation_J_per_m2": 1.44, "shortest_distance_across_A": 2.24, "contact_potential_eV": -1.3}, "standard_errors": {}, "definitions": {"work_of_separation_J_per_m2": "The energy to part the interface into two relaxed slabs, with the film still strained.", "shortest_distance_across_A": "The shortest distance between an atom of the substrate and one of the film.", "contact_potential_eV": "The film's work function less the substrate's, on the bare faces that join."}, "search": ["the learned potential PET-MAD, with D3's dispersion, relaxed 32 placings, and has a work of separation of 1.13 J/m² for this one", "CoSi ends, before relaxing and in one cell of its face, in CoSi, CoSi at 0.9 Å, CoSi at 2.2 Å", "ZrS ends, before relaxing and in one cell of its face, in S, Zr at 0.6 Å, Zr at 2.7 Å"], "other_endings": [], "bonding": "shortest distance across 2.24 Å (Zr–Co, the film's atom first); contacts within 1.17 times their covalent radii and 0.7 Å of both atoms' shortest: Zr–Co 6.3 per nm² at 2.24–3.36 Å, S–Co 2.1 per nm² at 2.31–2.32 Å, Zr–Si 6.3 per nm² at 2.61–3.13 Å", "structure": {"cell_A": [[4.376, 8.752, 0.0], [-8.752, 4.376, 0.0], [0.0, 0.0, 43.2]], "symbols": "Co Si Si Co Co Si Si Co Co Si Si Co Co Si Si Co Co Si Si Co Co Si Si Co Co Si Si Co Co Si Si Co Co Si Si Co Co Si Si Co Co Si Si Co Co Si Si Co Co Si Si Co Co Si Si Co Co Si Si Co Co Si Si Co Co Si Si Co Co Si Si Co Co Si Si Co Co Si Si Co Co Si Si Co Co Si Si Co Co Si Si Co Co Si Si Co Co Si Si Co Co Si Si Co Co Si Si Co Co Si Si Co Co Si Si Co Co Si Si Co S Zr Zr S S Zr Zr S S Zr Zr S S Zr Zr S S Zr Zr S S Zr Zr S S Zr Zr S S Zr Zr S S Zr Zr S S Zr Zr S S Zr Zr S S Zr Zr S S Zr Zr S S Zr Zr S S Zr Zr S S Zr Zr S S Zr Zr S S Zr Zr S S Zr Zr S S Zr Zr S S Zr Zr S S Zr Zr S S Zr Zr S S Zr Zr S", "substrate_atoms": 120, "positions_from_the_learned_potential_A": [[-3.9, 6.13, 7.04], [-1.71, 6.94, 6.98], [-3.96, 8.32, 7.62], [-1.73, 4.79, 7.85], [-2.64, 7.03, 9.13], [-0.41, 6.15, 9.12], [-2.61, 4.78, 9.93], [-0.46, 8.28, 10.01], [-3.92, 6.1, 11.26], [-1.78, 6.97, 11.31], [-3.97, 8.34, 12.12], [-1.73, 4.83, 12.17], [-2.64, 7.02, 13.44], [-0.41, 6.15, 13.49], [-2.6, 4.78, 14.3], [-0.46, 8.29, 14.34], [-3.92, 6.1, 15.61], [-1.76, 6.97, 15.67], [-3.98, 8.32, 16.49], [-1.74, 4.85, 16.48], [-2.64, 7.02, 17.77], [-0.44, 6.16, 18.03], [-2.64, 4.77, 18.62], [-0.49, 8.39, 18.75], [-3.9, 10.51, 7.04], [-1.71, 11.31, 6.98], [-3.96, 12.69, 7.62], [-1.73, 9.17, 7.85], [-2.64, 11.4, 9.13], [-0.41, 10.52, 9.12], [-2.61, 9.16, 9.93], [-4.84, 3.9, 10.01], [-3.92, 10.47, 11.26], [-1.78, 11.34, 11.31], [-3.97, 12.72, 12.12], [-1.73, 9.21, 12.17], [-2.64, 11.4, 13.44], [-0.41, 10.53, 13.49], [-2.6, 9.15, 14.3], [-4.83, 3.92, 14.35], [-3.92, 10.46, 15.6], [-1.77, 11.35, 15.66], [-3.98, 12.7, 16.48], [-1.71, 9.22, 16.5], [-2.67, 11.37, 17.75], [-0.42, 10.57, 17.92], [-2.68, 9.2, 18.55], [-4.92, 3.96, 18.73], [0.47, 1.76, 7.04], [-6.08, 6.94, 6.98], [0.42, 3.94, 7.62], [-6.11, 4.79, 7.85], [-7.01, 7.03, 9.13], [-4.78, 6.15, 9.12], [-6.98, 4.78, 9.93], [-4.84, 8.28, 10.01], [0.46, 1.72, 11.26], [-6.16, 6.97, 11.31], [0.41, 3.97, 12.12], [-6.11, 4.83, 12.17], [-7.02, 7.02, 13.44], [-4.79, 6.15, 13.49], [-6.97, 4.78, 14.3], [-4.83, 8.29, 14.35], [0.46, 1.7, 15.6], [-6.14, 6.96, 15.66], [0.41, 3.97, 16.47], [-6.1, 4.84, 16.51], [-7.03, 6.99, 17.73], [-4.79, 6.14, 18.01], [-7.12, 4.8, 18.56], [-4.84, 8.31, 18.72], [0.47, 6.13, 7.04], [2.67, 6.94, 6.98], [0.42, 8.32, 7.62], [-6.11, 9.17, 7.85], [1.74, 7.03, 9.13], [-4.78, 10.52, 9.12], [1.77, 4.78, 9.93], [3.92, 8.28, 10.01], [0.46, 6.1, 11.26], [2.6, 6.97, 11.31], [0.41, 8.34, 12.12], [-6.11, 9.21, 12.17], [1.73, 7.02, 13.44], [-4.79, 10.53, 13.49], [1.78, 4.78, 14.3], [3.92, 8.28, 14.34], [0.46, 6.09, 15.6], [2.6, 6.96, 15.66], [0.39, 8.32, 16.49], [-6.1, 9.2, 16.5], [1.71, 7.02, 17.75], [-4.82, 10.5, 17.9], [1.69, 4.78, 18.64], [3.89, 8.26, 18.72], [0.47, 10.51, 7.04], [-1.71, 2.56, 6.98], [-3.96, 3.94, 7.62], [2.64, 9.17, 7.85], [-2.64, 2.65, 9.13], [-0.41, 1.77, 9.12], [1.77, 9.16, 9.93], [-0.46, 3.9, 10.01], [0.46, 10.47, 11.26], [-1.78, 2.59, 11.31], [-3.97, 3.97, 12.12], [2.64, 9.21, 12.17], [-2.64, 2.64, 13.44], [-0.41, 1.78, 13.49], [1.78, 9.16, 14.3], [-0.45, 3.91, 14.34], [0.46, 10.47, 15.6], [-1.76, 2.6, 15.66], [-3.99, 3.98, 16.5], [2.67, 9.21, 16.49], [-2.67, 2.65, 17.74], [-0.43, 1.78, 17.98], [1.72, 9.22, 18.51], [-0.49, 3.94, 18.55], [-3.79, 2.8, 36.22], [-2.7, 4.98, 35.41], [-3.79, 2.8, 33.51], [-2.7, 4.99, 32.68], [-3.79, 2.8, 30.29], [-2.69, 4.99, 29.53], [-3.79, 2.8, 27.52], [-2.7, 4.99, 26.76], [-3.8, 2.79, 24.35], [-2.7, 4.99, 23.66], [-3.8, 2.78, 21.56], [-2.68, 5.02, 21.04], [-1.6, 7.17, 36.22], [-0.51, 9.36, 35.41], [-1.6, 7.17, 33.51], [-0.51, 9.36, 32.68], [-1.6, 7.18, 30.29], [-0.51, 9.36, 29.53], [-1.6, 7.18, 27.52], [-0.51, 9.37, 26.76], [-1.61, 7.2, 24.35], [-0.45, 9.34, 23.56], [-1.61, 7.24, 21.55], [-0.57, 9.4, 20.74], [1.68, 8.27, 36.22], [-1.6, 1.7, 35.41], [1.68, 8.27, 33.51], [-1.6, 1.7, 32.68], [1.68, 8.27, 30.29], [-1.6, 1.71, 29.53], [1.68, 8.27, 27.52], [-1.6, 1.71, 26.76], [1.68, 8.27, 24.63], [-1.63, 1.64, 23.63], [1.7, 8.26, 20.97], [-1.59, 1.77, 21.06], [-8.17, 4.98, 36.22], [-7.07, 7.17, 35.41], [-8.16, 4.99, 33.51], [-7.07, 7.17, 32.68], [-8.16, 4.99, 30.29], [-7.07, 7.18, 29.53], [-8.16, 4.99, 27.52], [-7.07, 7.18, 26.76], [-8.16, 4.97, 24.34], [-7.07, 7.17, 23.63], [-8.19, 4.93, 21.53], [-7.09, 7.14, 21.02], [-0.51, 3.89, 36.22], [0.59, 6.08, 35.41], [-0.51, 3.89, 33.51], [0.59, 6.08, 32.68], [-0.51, 3.89, 30.29], [0.59, 6.08, 29.53], [-0.51, 3.9, 27.52], [0.59, 6.08, 26.76], [-0.51, 3.89, 24.34], [0.62, 6.15, 23.65], [-0.49, 3.91, 21.6], [0.56, 6.07, 21.11], [-5.98, 9.36, 36.22], [-4.88, 11.55, 35.41], [-5.98, 9.36, 33.51], [-4.88, 11.55, 32.68], [-5.98, 9.36, 30.29], [-4.88, 11.55, 29.53], [-5.98, 9.37, 27.52], [-4.88, 11.55, 26.76], [-5.97, 9.37, 24.36], [-4.94, 11.58, 23.55], [-5.97, 9.36, 21.52], [-4.82, 11.51, 20.68], [-2.7, 10.45, 36.22], [-5.98, 3.89, 35.41], [-2.69, 10.46, 33.51], [-5.98, 3.89, 32.68], [-2.69, 10.46, 30.29], [-5.98, 3.89, 29.53], [-2.69, 10.46, 27.52], [-5.98, 3.9, 26.76], [-2.7, 10.46, 24.31], [-5.97, 3.89, 23.56], [-2.7, 10.46, 21.53], [-5.95, 3.89, 20.75], [-4.89, 6.08, 36.22], [-3.79, 8.27, 35.41], [-4.88, 6.08, 33.51], [-3.79, 8.27, 32.68], [-4.88, 6.08, 30.29], [-3.79, 8.27, 29.53], [-4.88, 6.08, 27.52], [-3.79, 8.27, 26.76], [-4.89, 6.08, 24.36], [-3.8, 8.28, 23.57], [-4.9, 6.08, 21.6], [-3.84, 8.27, 20.73]], "relaxed_positions_A": [[-3.9, 6.13, 7.04], [-1.71, 6.94, 6.98], [-3.96, 8.32, 7.62], [-1.73, 4.79, 7.85], [-2.64, 7.03, 9.13], [-0.41, 6.15, 9.12], [-2.61, 4.78, 9.93], [-0.46, 8.28, 10.01], [-3.92, 6.1, 11.26], [-1.78, 6.97, 11.31], [-3.97, 8.34, 12.12], [-1.73, 4.83, 12.17], [-2.64, 7.02, 13.44], [-0.41, 6.15, 13.49], [-2.6, 4.78, 14.29], [-0.46, 8.29, 14.36], [-3.91, 6.12, 15.62], [-1.76, 6.98, 15.71], [-3.97, 8.35, 16.52], [-1.74, 4.85, 16.49], [-2.64, 7.01, 17.85], [-0.44, 6.15, 18.09], [-2.67, 4.79, 18.63], [-0.46, 8.4, 18.81], [-3.9, 10.51, 7.04], [-1.71, 11.31, 6.98], [-3.96, 12.69, 7.62], [-1.73, 9.17, 7.85], [-2.64, 11.4, 9.13], [-0.41, 10.52, 9.12], [-2.61, 9.16, 9.93], [-4.84, 3.9, 10.01], [-3.92, 10.47, 11.26], [-1.78, 11.34, 11.31], [-3.97, 12.72, 12.12], [-1.73, 9.21, 12.17], [-2.64, 11.4, 13.44], [-0.41, 10.53, 13.49], [-2.59, 9.16, 14.31], [-4.83, 3.92, 14.34], [-3.92, 10.46, 15.63], [-1.77, 11.34, 15.69], [-3.98, 12.7, 16.52], [-1.72, 9.2, 16.57], [-2.66, 11.39, 17.79], [-0.42, 10.56, 17.97], [-2.72, 9.21, 18.66], [-4.88, 4.0, 18.6], [0.47, 1.76, 7.04], [-6.08, 6.94, 6.98], [0.42, 3.94, 7.62], [-6.11, 4.79, 7.85], [-7.01, 7.03, 9.13], [-4.78, 6.15, 9.12], [-6.98, 4.78, 9.93], [-4.84, 8.28, 10.01], [0.46, 1.72, 11.26], [-6.16, 6.97, 11.31], [0.41, 3.97, 12.12], [-6.11, 4.83, 12.17], [-7.02, 7.02, 13.44], [-4.79, 6.15, 13.49], [-6.98, 4.78, 14.29], [-4.83, 8.29, 14.36], [0.45, 1.71, 15.62], [-6.17, 6.98, 15.66], [0.41, 3.97, 16.46], [-6.15, 4.82, 16.48], [-7.07, 6.99, 17.77], [-4.82, 6.19, 17.76], [-7.09, 4.79, 18.65], [-4.88, 8.29, 18.68], [0.47, 6.13, 7.04], [2.67, 6.94, 6.98], [0.42, 8.32, 7.62], [-6.11, 9.17, 7.85], [1.74, 7.03, 9.13], [-4.78, 10.52, 9.12], [1.77, 4.78, 9.93], [3.92, 8.28, 10.01], [0.46, 6.1, 11.26], [2.6, 6.97, 11.31], [0.41, 8.34, 12.12], [-6.11, 9.21, 12.17], [1.73, 7.02, 13.44], [-4.79, 10.53, 13.49], [1.78, 4.79, 14.3], [3.91, 8.29, 14.36], [0.45, 6.1, 15.64], [2.59, 6.96, 15.7], [0.4, 8.33, 16.53], [-6.13, 9.2, 16.54], [1.68, 6.98, 17.85], [-4.81, 10.5, 17.94], [1.7, 4.77, 18.75], [3.88, 8.23, 18.81], [0.47, 10.51, 7.04], [-1.71, 2.56, 6.98], [-3.96, 3.94, 7.62], [2.64, 9.17, 7.85], [-2.64, 2.65, 9.13], [-0.41, 1.77, 9.12], [1.77, 9.16, 9.93], [-0.46, 3.9, 10.01], [0.46, 10.47, 11.26], [-1.78, 2.59, 11.31], [-3.97, 3.97, 12.12], [2.64, 9.21, 12.17], [-2.64, 2.64, 13.44], [-0.41, 1.78, 13.49], [1.78, 9.16, 14.31], [-0.45, 3.92, 14.34], [0.46, 10.47, 15.63], [-1.76, 2.59, 15.68], [-3.97, 3.97, 16.47], [2.66, 9.19, 16.52], [-2.65, 2.65, 17.77], [-0.43, 1.72, 18.04], [1.74, 9.22, 18.57], [-0.54, 3.91, 18.59], [-3.85, 2.56, 36.49], [-2.76, 4.75, 35.68], [-3.85, 2.56, 33.78], [-2.76, 4.75, 32.95], [-3.85, 2.57, 30.55], [-2.75, 4.75, 29.79], [-3.85, 2.57, 27.79], [-2.76, 4.76, 27.03], [-3.85, 2.55, 24.68], [-2.74, 4.75, 24.07], [-3.86, 2.53, 22.0], [-2.81, 4.78, 21.55], [-1.66, 6.94, 36.49], [-0.57, 9.13, 35.68], [-1.66, 6.94, 33.78], [-0.57, 9.13, 32.95], [-1.66, 6.94, 30.55], [-0.57, 9.13, 29.79], [-1.66, 6.94, 27.79], [-0.57, 9.13, 27.03], [-1.66, 6.95, 24.68], [-0.58, 9.13, 23.94], [-1.66, 6.99, 22.0], [-0.6, 9.12, 21.01], [1.62, 8.03, 36.49], [-1.66, 1.47, 35.68], [1.62, 8.03, 33.78], [-1.66, 1.47, 32.95], [1.62, 8.04, 30.55], [-1.66, 1.47, 29.79], [1.62, 8.04, 27.79], [-1.66, 1.47, 27.03], [1.64, 8.04, 24.86], [-1.66, 1.45, 23.95], [1.67, 7.99, 20.88], [-1.68, 1.5, 21.42], [-8.23, 4.75, 36.49], [-7.13, 6.94, 35.68], [-8.22, 4.75, 33.78], [-7.13, 6.94, 32.95], [-8.22, 4.75, 30.55], [-7.13, 6.94, 29.79], [-8.22, 4.76, 27.79], [-7.13, 6.94, 27.03], [-8.22, 4.75, 24.6], [-7.14, 6.94, 23.96], [-8.24, 4.74, 21.81], [-7.05, 6.94, 21.46], [-0.57, 3.66, 36.49], [0.53, 5.84, 35.68], [-0.57, 3.66, 33.78], [0.53, 5.84, 32.95], [-0.57, 3.66, 30.55], [0.53, 5.85, 29.79], [-0.57, 3.66, 27.79], [0.53, 5.85, 27.03], [-0.54, 3.66, 24.9], [0.54, 5.9, 23.95], [-0.53, 3.67, 20.82], [0.47, 5.86, 21.45], [-6.04, 9.12, 36.49], [-4.94, 11.31, 35.68], [-6.04, 9.13, 33.78], [-4.94, 11.31, 32.95], [-6.04, 9.13, 30.55], [-4.94, 11.32, 29.79], [-6.04, 9.13, 27.79], [-4.94, 11.32, 27.03], [-6.04, 9.14, 24.52], [-4.91, 11.32, 23.84], [-6.02, 9.23, 21.7], [-4.82, 11.39, 20.78], [-2.76, 10.22, 36.49], [-6.04, 3.66, 35.68], [-2.75, 10.22, 33.78], [-6.04, 3.66, 32.95], [-2.75, 10.22, 30.55], [-6.04, 3.66, 29.79], [-2.75, 10.23, 27.79], [-6.04, 3.66, 27.03], [-2.76, 10.23, 24.92], [-6.05, 3.61, 23.95], [-2.77, 10.23, 21.56], [-5.95, 3.73, 21.34], [-4.94, 5.84, 36.49], [-3.85, 8.03, 35.68], [-4.94, 5.84, 33.78], [-3.85, 8.03, 32.95], [-4.94, 5.85, 30.55], [-3.85, 8.04, 29.79], [-4.94, 5.85, 27.79], [-3.85, 8.04, 27.03], [-4.96, 5.86, 24.8], [-3.82, 8.09, 23.97], [-4.91, 5.89, 20.35], [-3.88, 7.97, 21.38]], "largest_force_eV_per_A": 0.056}, "notes_on_the_results": {"warnings": ["The joined cell has rearranged, moving an atom of Zr in ZrS by 1.6 Å, and another search could end elsewhere."]}, "run_times": ["structure search with the learned potential PET-MAD and D3 (216 atoms): 309 s on 16 vCPUs (AMD EPYC).", "r²SCAN+rVV10 relaxation of a slab in our DFT code, 4 runs (96 to 216 atoms): 98 to 2,016 s each on 16 vCPUs (AMD EPYC).", "r²SCAN+rVV10 single point of a slab in our DFT code (216 atoms): 333 s on 60 vCPUs (Intel Xeon).", "r²SCAN+rVV10 single point of a slab in our DFT code, 2 runs (96 to 120 atoms): 123 to 148 s each on 16 vCPUs (AMD EPYC, Intel Xeon)."]}